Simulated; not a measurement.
{"formula": "VPd4Al", "space_group": "P4/mmm", "property": "magnetic moments under pressure", "method": {"name": "r²SCAN, from cells of slightly less and more volume with the shape and atoms relaxed, at 0 K", "program": "dft", "known_error": "In our tests of r²SCAN on three strongly magnetic metals, the net moment's fall with pressure was within 12% of the measured one in two of them, but three times too small in YFe₂, and in 29 crystals whose d ln m/d ln V was 1 or more, another meta-GGA found no magnetic order in half, and typically differed by a factor of two in the rest."}, "notes": ["The remaining notes are on the crystal's structure and ground state.", "r²SCAN can give a metal moments that are too large, or that the real one lacks, and can choose the wrong order."], "caution": "The crystal's structure or ground state is in some doubt; see the notes after the results.", "structure": {"cell": {"a": 2.822, "c": 10.916}, "sites": [["V", "1a", 0, 0, 0], ["Pd", "2g", 0, 0, 0.3521], ["Pd", "2h", 0.5, 0.5, 0.1633], ["Al", "1d", 0.5, 0.5, 0.5]], "relaxed_in": "r²SCAN", "starting_structure": "a calculated one from the Alexandria database"}, "values": {"log_moment_slope_with_log_volume": 1.56, "hydrostatic_bulk_modulus_GPa": 168}, "ground_state": {"method": "r²SCAN", "program": "dft", "energy_above_hull_meV_per_atom": 47, "magnetic_order": "antiferromagnetic"}, "notes_on_the_results": {"notes": ["With 2% less and more volume (steps of 0.02 in ln V), and the shape and atoms relaxed, in the same magnetic order, the pressure changes by +3.53 and −3.18 GPa, which is a bulk modulus of 168 GPa. Each 1% of volume changes a by 0.34% and c by 0.31%.", "The integral of the spin density's size, which is 0.36 μB per atom, changes by −3.21% when squeezed and by +3.02% when stretched, so d ln m/d ln V is 1.56.", "The remaining notes are on the crystal's structure and ground state.", "In its magnetic order, a distortion strains the crystal by up to 0.3%, which is averaged out in the structure that is given."]}, "run_times": {"this_property": ["r²SCAN relaxation in a fixed cell, 8 runs (12 atoms, 486 k-points, spin-polarised): from 20 s (2 steps) to 76 s (3 steps) on 16 vCPUs, summing to 6.0 min."]}}